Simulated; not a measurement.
{"title": "Selective deposition: a molecule's loss from a full layer of CF₃COOH [trifluoroacetic acid] on amorphous HfO₂ with 6.7 OH per nm², by H₂O [water]", "notation": "A star marks what is bound to the surface. Where an atom or a bond is called the face's, it may be the layer's.", "scope": "Only a few sorts of loss were searched, and “the by-product” is whatever leaves the layer. No other isomer of what leaves was searched.", "series": [{"series": "Selective deposition: a molecule's loss from a layer of CF₃COOH [trifluoroacetic acid] on each surface, by H₂O [water]", "what_changes": "the surface"}, {"series": "Selective deposition: a molecule's loss from a layer of each inhibitor on amorphous HfO₂ with 6.7 OH per nm², by H₂O [water]", "what_changes": "the inhibitor"}, {"series": "Selective deposition: a molecule's loss from a layer of CF₃COOH [trifluoroacetic acid] on amorphous HfO₂ with 6.7 OH per nm², by each co-reactant", "what_changes": "the co-reactant"}], "method": {"slab": "The slab was cut from a glass that the learned potential PET-MAD-S 1.6 quenched from the melt, and that r²SCAN+rVV10 relaxed to zero stress. Its lower part is held, and carries three split water molecules. That potential placed the water, and annealed the slab, and r²SCAN+rVV10 then chose among several forms. It carries a layer of C₂O₂F₃ from CF₃COOH, held by O–Hf bonds, in place of some of the face's OH (CF₃COOH + OH* → C₂O₂F₃* + H₂O), with 5 in the cell, or 4.2 per nm². Learned potentials proposed that packing, and it's full by our own criterion. For each sort of loss up to three molecules were tried, from the half that the potential finds better held (or the nearest pairs, for a disulfide), and the easiest is given. A weaker one may go sooner, and the last ones later. For this record DFT relaxed all but the 49 held atoms of the slab's 130 (Hf₂₈C₁₀H₉O₆₈F₁₅), in a periodic cell of 11.05 by 10.82 Å at 92° (1.19 nm²) that is 30 Å high.", "dft": "Plane-wave PAW DFT, with a cutoff of 570 eV (around which the plane waves fade out), the Γ point alone, Gaussian smearing of 0.01 eV and a dipole correction. Each gas is one molecule in a box, at the same cutoff. Structures were converged on r²SCAN+rVV10's own forces, to 0.03 eV/Å unless a doubt says otherwise, by our optimiser, in which a learned potential only chooses the next point. Each energy is then a single point with a search for lower electronic states, magnetic ones included. The values in HSE06-D3(BJ), optB88-vdW, rev-vdW-DF2 and ωB97M-V are such single points on r²SCAN+rVV10's structures, and not those methods' own minima or saddles.", "search_for_poses": "The bound state is the lowest unreacted one that the searches for reactions met, so only places near the reacting sites were tried.", "search_for_reactions": "The sorts of reaction were chosen by rule, from the molecule's groups and the face's sites. Each was searched with the potential PET-MAD (PET-MAD-S 1.6, learned from r²SCAN without spin), with D3(BJ) added, from many docked starts at a few sites of each kind, by climbing from half-made bonds and by driving them. DFT followed the likeliest paths of the likeliest sorts, going by their tops and by how firmly their products are held. A product is its own path's, and a lower one may lie at another site. A saddle has a negative curvature in DFT, and was followed down on both sides. No barrier was searched for between the gas, the bound state and a path's own start. A lower path, or another reaction altogether, may exist.", "warnings": "The optimiser's points go through the program's interface for dynamics, which can warn of a trajectory's energy whenever the search jumps to an unrelated structure. A real change of electronic state at a given structure shows against its single point, and is then listed as a doubt.", "states": "All of these are r²SCAN+rVV10's, unless a key names another method. An atom's number is its place in the cell, and a bonded neighbour is any atom within about 1.3 times the sum of the covalent radii, which at a saddle can be a mere contact. Energies count from the surface before the step, with any arriving gas far away. An imaginary wavenumber is from DFT's curvature along a direction that the optimiser's model gave, so its size is a lower limit. A slab's gap and edges are those of the whole thin slab at its k-points, surface states and underside included, so they aren't the material's own. Where a molecule has no bound empty level, its LUMO is a state of its box. The dipole is the whole cell's, and is positive where its positive end is on top. Lists of vibrations hold the other atoms still, and so can give a smaller imaginary one. Positions are those of the molecule and the atoms that hold it, with the vacuum along +z."}, "known_errors": ["This method's transition states missed our check against measurements: r²SCAN+rVV10 put 18 of 19, mostly of small molecules on silicon and metals, lower against the gas than experiments do, and was off by 0.38 eV on average (76% of their mean size, or 3.7 decades in a rate at 250 °C), and rev-vdW-DF2 by 0.30 eV (59%). A second check judged r²SCAN+rVV10's mean errors by pass marks that we fixed beforehand. Its measurements are mostly of small molecules, and its desorptions mostly of weakly bound ones, near 200 K. The 55 free-energy barriers to desorption from metals were 22% off, mostly too high, which passes, but is no better than guessing one value for all (rev-vdW-DF2 was 30% off, mostly too low, and misses). Without Au and Ag r²SCAN+rVV10's error is 32%, which would miss. The 31 on bare oxides and graphite were 18% off, which passes (rev-vdW-DF2 was 29% off, and misses). The 20 prefactors of desorption were 1.5 decades off, mostly too high, which only just passes, but is no better than guessing one value for all. The 16 free-energy barriers to a first reaction on metals were 26% off, mostly too low, which misses (rev-vdW-DF2 was 26% off, mostly too low, and misses). The 14 free-energy barriers to a layer's decomposition on metals were 51% off, mostly too high, which misses, and is no better than guessing one value for all (rev-vdW-DF2 was 50% off, and misses). The worst was four times too high, in a perfect layer that left its fragments no free site, and 3 more layers gave no value. The 10 chances that a precursor reacts at a collision were 4.2 decades off, too high in 8, which misses, and is no better than guessing one value for all (rev-vdW-DF2 was 4.0 decades off, too high in 8, and misses). About half of those references are our estimates from the dose that saturates a face, whereas the calculation is for its best site. The 12 chances that H₂ or CH₄ reacts at a collision with a metal were 1.6 decades off, too high in 12, which passes (rev-vdW-DF2 was 1.0 decades off, too high in 10, and passes). The 43 full layers' densities were 27% off, which misses. On metals the outcome was right for 42 of 43 molecules that react on heating, and 18 of 27 that leave whole, which misses. Another 5 of its slowest cases hadn't ended. No rate was checked for a precursor of Mo, Ru or Hf, on a native oxide, or for any precursor on a layer.", "Outside the rates, energies are electronic ones, extrapolated to no smearing, with no zero-point, thermal or entropy terms and no spin–orbit coupling. They hold for this slab and coverage, and the slab's size wasn't varied for this case.", "The layer is one small, perfect patch, and its neighbours' rearranging adds noise to every energy. A molecule beside a gap, a step or an earlier loss may go much sooner. One that has made further bonds to the face or to its neighbours, which this layer leaves out, may go much later.", "These are calculated steps on ideal slabs, and no forecast of whether or where a film grows, even where the methods agree. A rule that we built on such steps called 22 of 50 published cases of selective deposition rightly (44%), where always saying “no selectivity” gets 25."], "doubts": ["This is one patch of 1.2 nm² of one glass, whose sites differ from each other and from other patches'.", "Some of these results are doubtful; see the notes after them."], "binding": {"value": {"quantity": "adsorption energy, which is negative where it binds. With its sign turned it's the barrier to desorption, if none lies in the way of adsorption", "eV": {"r²SCAN+rVV10": -1.26, "HSE06-D3(BJ)": -1.13, "optB88-vdW": -1.19, "rev-vdW-DF2": -1.1, "ωB97M-V": -1.29}, "agreement": "The slab's 5 methods with dispersion agree on the sign, and span 0.19 eV, or 15% of r²SCAN+rVV10's value."}, "held_by": "1 bond between its O and the face's Hf and 1 hydrogen bond between its H and the face's O", "shortest_distances_Å": {"its O to the face's Hf": 2.3, "its H to the face's O": 1.74}, "its_most_stretched_bond": "O–H, by 3%", "states": {"the surface alone": {"bonded_neighbours_Å": {"Hf70": "O56 2.02, O78 2.03, O94 2.08, O67 2.11, O61 2.13, O96 2.18", "O79": "Hf55 1.89, Hf81 1.99"}, "bader_charges_e": {"Hf70": 2.71, "O79": -1.27}, "gap_eV": {"r²SCAN+rVV10": 3.46, "HSE06-D3(BJ)": 4.6}, "band_edges_from_the_vacuum_eV": {"r²SCAN+rVV10": {"highest_filled": -6.87, "lowest_empty": -3.41}, "HSE06-D3(BJ)": {"highest_filled": -7.57, "lowest_empty": -2.97}}, "dipole_e_Å": -0.27}, "the free molecule": {"bonded_neighbours_Å": {"O131": "H132 0.96, H133 0.96", "H133": "O131 0.96"}, "bader_charges_e": {"O131": -1.14, "H133": 0.57}, "homo_lumo_gap_eV": {"r²SCAN+rVV10": 7.22, "HSE06-D3(BJ)": 7.97}}, "the bound molecule": {"bonded_neighbours_Å": {"Hf70": "O56 2.03, O78 2.06, O94 2.12, O67 2.15, O61 2.21, O96 2.21, O131 2.30", "O79": "Hf55 1.92, Hf81 2.01", "O131": "H132 0.97, H133 0.99, Hf70 2.30", "H133": "O131 0.99"}, "bader_charges_e": {"Hf70": 2.75, "O79": -1.29, "O131": -1.24, "H133": 0.65, "sum over the atoms from the gas": 0.01}, "gap_eV": {"r²SCAN+rVV10": 3.6, "HSE06-D3(BJ)": 4.74}, "dipole_e_Å": -0.34}}, "vibrations": {"method": "r²SCAN+rVV10, harmonic, with imaginary wavenumbers written as negative", "moving_atoms": "H2O2", "zero_point_energy_less_the_reactants_eV": 0.11, "wavenumbers_per_cm": [3771, 3236, 1619, 801, 758, 612, 414, 388, 334, 251, 203, 174]}, "positions_Å": "Hf55 4.38 4.89 17.20; O56 6.82 6.84 13.44; O61 8.32 4.70 14.76; O67 7.92 8.69 14.88; Hf70 7.45 6.64 15.36; O78 9.49 6.80 15.57; O79 3.49 6.06 15.95; Hf81 1.73 6.94 15.55; O94 5.98 5.23 15.94; O96 7.46 6.85 17.56; O131 5.53 7.83 15.80; H132 5.35 8.71 15.46; H133 4.70 7.29 15.70"}, "reactions": [{"sort": "the group's replacement by the co-reactant", "equation": "C₂F₃O₂* + H₂O → CF₃COOH + OH*", "reacting_bonds": {"where_the_path's_search_began": "at a Hf atom bonded to six O, for the third molecule that was tried", "bonds_to_form": ["H132–O98", "O131–Hf55"], "bonds_to_break": ["O131–H132"], "bonds_free_to_break_or_stay": ["O96–Hf70", "O98–Hf55"]}, "outcome": "One saddle was found on the path. The product has a lower form, which a learned potential found and DFT relaxed, and the way to it wasn't calculated.", "doubts": ["Some of these results are doubtful; see the notes after them."], "values": [{"quantity": "barrier, from the bound molecule to the highest saddle", "eV": {"r²SCAN+rVV10": 1.6, "HSE06-D3(BJ)": 1.67, "optB88-vdW": 1.56, "rev-vdW-DF2": 1.55, "ωB97M-V": 1.69}, "agreement": "The slab's 5 methods with dispersion span 0.14 eV, or 9% of r²SCAN+rVV10's value."}, {"quantity": "energy of the highest saddle, from the reactants apart", "eV": {"r²SCAN+rVV10": 0.33, "HSE06-D3(BJ)": 0.54, "optB88-vdW": 0.37, "rev-vdW-DF2": 0.46, "ωB97M-V": 0.41}, "agreement": "The slab's 5 methods with dispersion agree on the sign, and span 0.21 eV, or 64% of r²SCAN+rVV10's value."}, {"quantity": "reaction energy with all the products on the surface, from the reactants apart", "eV": {"r²SCAN+rVV10": 0.18, "HSE06-D3(BJ)": 0.4, "optB88-vdW": 0.23, "rev-vdW-DF2": 0.31, "ωB97M-V": 0.27}, "agreement": "The slab's 5 methods with dispersion agree on the sign, and span 0.22 eV, or 122% of r²SCAN+rVV10's value."}, {"quantity": "reaction energy with the by-product in the gas, from the reactants apart", "eV": {"r²SCAN+rVV10": 1.21, "HSE06-D3(BJ)": 1.04, "optB88-vdW": 1.06, "rev-vdW-DF2": 0.92, "ωB97M-V": 1.2}, "agreement": "The slab's 5 methods with dispersion agree on the sign, and span 0.29 eV, or 24% of r²SCAN+rVV10's value."}], "states": [{"state": "the path's start", "is": "a minimum", "energy_eV": 0.17, "lengths_Å": {"H132–O98": 1.48, "O131–Hf55": 2.15, "O131–H132": 1.03, "O96–Hf70": 2.16, "O98–Hf55": 3.88}}, {"state": "the saddle", "is": "a saddle", "energy_eV": 0.33, "lengths_Å": {"H132–O98": 1.02, "O131–Hf55": 2.03, "O131–H132": 1.57, "O96–Hf70": 2.25, "O98–Hf55": 3.62}, "angles_deg": {"O131–H132–O98": 137, "Hf55–O98–H132": 49, "H132–O131–Hf55": 115, "O98–Hf55–O131": 39}, "imaginary_wavenumber_per_cm": 132, "bonded_neighbours_Å": {"Hf55": "O79 1.89, O131 2.03, O71 2.12, O117 2.19, O94 2.19, O91 2.22", "Hf70": "O56 2.02, O78 2.03, O94 2.09, O61 2.10, O67 2.11, O96 2.25", "O96": "C97 1.22, Hf70 2.25", "O98": "H132 1.02, C97 1.30", "O131": "H133 0.96, Hf55 2.03", "H132": "O98 1.02"}, "bader_charges_e": {"Hf55": 2.71, "Hf70": 2.71, "O96": -1.23, "O98": -1.22, "O131": -1.24, "H132": 0.66}, "gap_eV": {"r²SCAN+rVV10": 3.15, "HSE06-D3(BJ)": 4.32}, "dipole_e_Å": -0.01}, {"state": "the path's end", "is": "a minimum", "energy_eV": 0.18, "lengths_Å": {"H132–O98": 0.97, "O131–Hf55": 1.99, "O131–H132": 2.58, "O96–Hf70": 2.2, "O98–Hf55": 3.69}, "bonded_neighbours_Å": {"Hf55": "O79 1.91, O131 1.99, O71 2.12, O94 2.14, O117 2.19, O91 2.22", "Hf70": "O56 2.02, O78 2.04, O94 2.08, O61 2.11, O67 2.12, O96 2.20", "O96": "C97 1.22, Hf70 2.20", "O98": "H132 0.97, C97 1.31", "O131": "H133 0.96, Hf55 1.99", "H132": "O98 0.97"}, "bader_charges_e": {"Hf55": 2.72, "Hf70": 2.71, "O96": -1.25, "O98": -1.19, "O131": -1.22, "H132": 0.65}, "gap_eV": {"r²SCAN+rVV10": 3.48, "HSE06-D3(BJ)": 4.63}, "dipole_e_Å": 0.03}, {"state": "the leaving gas", "is": "a molecule of C₂HO₂F₃", "lengths_Å": {"H132–O98": 0.97}, "bonded_neighbours_Å": {"O96": "C97 1.19", "O98": "H132 0.97, C97 1.34", "H132": "O98 0.97"}, "bader_charges_e": {"O96": -1.18, "O98": -1.14, "H132": 0.61}, "homo_lumo_gap_eV": {"r²SCAN+rVV10": 5.75, "HSE06-D3(BJ)": 7.22}}, {"state": "the settled product", "bonded_neighbours_Å": {"Hf55": "O79 1.89, O131 1.98, O71 2.11, O117 2.16, O94 2.30, O91 2.31", "Hf70": "O56 1.98, O94 2.03, O78 2.04, O61 2.07, O67 2.08", "O131": "H133 0.96, Hf55 1.98"}, "bader_charges_e": {"Hf55": 2.71, "Hf70": 2.68, "O131": -1.25}, "gap_eV": {"r²SCAN+rVV10": 3.74, "HSE06-D3(BJ)": 4.9}, "dipole_e_Å": -0.09}], "vibrations_at_its_top": {"method": "r²SCAN+rVV10, harmonic, with imaginary wavenumbers written as negative", "moving_atoms": "C2H2F3O3", "zero_point_energy_less_the_reactants_eV": 0.06, "wavenumbers_per_cm": [3833, 2791, 1753, 1424, 1293, 1190, 1175, 1169, 871, 825, 747, 713, 623, 604, 513, 508, 472, 460, 387, 314, 274, 262, 158, 138, 129, 101, 90, 73, 56, -118]}, "positions_Å": {"the saddle": "Hf55 4.24 4.91 17.32; O56 6.79 6.85 13.45; O61 8.34 4.70 14.77; O67 7.88 8.63 14.91; Hf70 7.57 6.58 15.29; O71 5.45 3.17 17.41; O78 9.58 6.78 15.53; O79 3.41 5.93 15.96; O91 2.92 3.16 16.98; O94 5.97 5.53 16.13; O96 7.84 7.09 17.46; C97 7.04 7.47 18.30; O98 5.91 8.04 18.01; C99 7.42 7.27 19.79; F100 8.51 7.99 20.05; F101 6.44 7.67 20.60; F102 7.69 5.99 20.03; O117 2.51 5.16 18.64; O131 4.92 6.01 18.88; H132 5.22 7.51 18.55; H133 4.50 5.89 19.73", "the settled product": "Hf55 4.36 5.07 17.42; O56 6.74 6.86 13.41; O61 8.35 4.68 14.77; O67 7.87 8.56 14.90; Hf70 7.53 6.53 15.20; O71 5.57 3.35 17.24; O78 9.51 6.76 15.61; O79 3.55 6.05 16.02; O91 3.02 3.24 16.98; O94 6.31 6.08 16.76; O117 2.63 5.27 18.69; O131 5.12 6.07 18.94; H133 4.70 6.34 19.76"}, "notes_on_the_results": {"doubts": ["The path's start lies 1.43 eV above the adsorbed complex. No path up to it was converged, so a higher saddle may lie there."]}}], "rates": {"about": "Rates are by transition-state theory, from each named method's energies on r²SCAN+rVV10's structures, with a value for each temperature. The spread is the range of the methods' logarithms. rev-vdW-DF2 and optB88-vdW are close kin, so their agreement shows little. Gases are ideal, with their translation, rigid rotation, symmetry number and spin. Calculated vibrations are r²SCAN+rVV10's harmonic ones, of the whole molecule and of the surface's light atoms that it engages. A small imaginary one counts as real, and any under 50 cm⁻¹ is raised to that. Every site is taken to cover 0.2 nm², to match the calculated one, to ignore its neighbours and to trap each molecule that strikes it while it's empty. Desorption follows from that by detailed balance. “At once” marks a constant over kT/h, about 10¹³ s⁻¹, where this theory fails and no spread is given. A reaction's rate is how fast an unreacted site is converted for good, if that were its only reaction. A layer's group that leaves as a molecule counts as lost only once it's in the gas. The rate includes the wait for a molecule, so it can't exceed the collisions, and methods that all reach that limit may still differ on the barrier. Tunnelling, other conformers and a weakly bound molecule's free gliding are left out, so the spread isn't the whole error. These are single steps on an ideal face, and not rates of growth.", "celsius": [150, 250, 350, 450], "gas_pressure_Pa": 10, "log10_collisions_with_a_site_per_second": [4.8, 4.7, 4.7, 4.7], "the_whole_molecule": {"vibrations": "calculated", "entropy_of_adsorption_J_per_mol_K_at_250_C_and_1_bar": -155, "desorption": {"log10_prefactor_per_second_at_250_C": 16.6, "arrhenius_activation_energy_eV_at_250_C": {"r²SCAN+rVV10": 1.16, "rev-vdW-DF2": 0.99, "optB88-vdW": 1.09, "HSE06-D3(BJ)": 1.02, "ωB97M-V": 1.18}, "log10_rate_constant_per_second": {"r²SCAN+rVV10": [2.8, 5.4, 7.2, 8.5], "rev-vdW-DF2": [4.8, 7.0, 8.6, 9.7], "optB88-vdW": [3.7, 6.1, 7.8, 9.0], "HSE06-D3(BJ)": [4.4, 6.7, 8.3, 9.4], "ωB97M-V": [2.5, 5.2, 7.0, 8.3], "spread": [2.3, 1.8, 1.6, 1.4]}}, "log10_share_of_sites_taken_if_it_did_not_react": {"r²SCAN+rVV10": [0.0, -0.8, -2.5, -3.8], "rev-vdW-DF2": [-0.3, -2.3, -3.9, -5.0], "optB88-vdW": [0.0, -1.4, -3.1, -4.3], "HSE06-D3(BJ)": [-0.2, -2.0, -3.6, -4.8], "ωB97M-V": [0.0, -0.6, -2.3, -3.7], "spread": [0.3, 1.7, 1.6, 1.3]}}, "reactions": [{"equation": "C₂F₃O₂* + H₂O → CF₃COOH + OH*", "vibrations": "calculated", "over_its_transition_state_from_the_bound_molecule": {"log10_prefactor_per_second_at_250_C": 12.6, "arrhenius_activation_energy_eV_at_250_C": {"r²SCAN+rVV10": 1.56, "rev-vdW-DF2": 1.51, "optB88-vdW": 1.53, "HSE06-D3(BJ)": 1.63, "ωB97M-V": 1.65}, "log10_rate_constant_per_second": {"r²SCAN+rVV10": [-5.9, -2.4, 0.0, 1.8], "rev-vdW-DF2": [-5.4, -2.0, 0.4, 2.1], "optB88-vdW": [-5.6, -2.1, 0.3, 2.0], "HSE06-D3(BJ)": [-6.8, -3.1, -0.6, 1.3], "ωB97M-V": [-7.1, -3.3, -0.8, 1.1], "spread": [1.7, 1.3, 1.2, 1.0]}}, "log10_reverse_rate_constant_per_second": {"r²SCAN+rVV10": [11.3, 11.6, 11.7, 11.9], "rev-vdW-DF2": [11.4, 11.6, 11.8, 11.9], "optB88-vdW": [11.4, 11.6, 11.8, 11.9], "HSE06-D3(BJ)": [11.5, 11.7, 11.8, 11.9], "ωB97M-V": [11.5, 11.7, 11.9, 12.0], "spread": [0.2, 0.1, 0.2, 0.1]}, "log10_chance_that_a_colliding_molecule_reacts_before_it_leaves": {"r²SCAN+rVV10": [-12.2, -9.4, -7.7, -6.8], "rev-vdW-DF2": [-10.2, -9.0, -8.2, -7.6], "optB88-vdW": [-10.4, -8.4, -7.6, -7.0], "HSE06-D3(BJ)": [-11.2, -9.8, -8.9, -8.2], "ωB97M-V": [-12.0, -9.3, -7.9, -7.3], "spread": [2.0, 1.4, 1.3, 1.4]}, "log10_rate_per_site_per_second": {"r²SCAN+rVV10": [-9.4, -4.8, -3.0, -2.2], "rev-vdW-DF2": [-5.7, -4.3, -3.5, -2.9], "optB88-vdW": [-6.8, -3.7, -2.9, -2.4], "HSE06-D3(BJ)": [-7.0, -5.1, -4.2, -3.5], "ωB97M-V": [-9.5, -4.7, -3.2, -2.6], "spread": [3.8, 1.4, 1.3, 1.3]}}]}, "notes_on_the_results": {"doubts": ["The layer is crowded, in that its weakest molecule gains 0.7 eV less than a lone one in r²SCAN+rVV10. Any one molecule's loss can relieve that, so a fast loss may only thin the layer.", "The energy of C₂F₃O₂* + H₂O → CF₃COOH + OH* with its by-product in the gas is that of the settled product, which is taken to form as that leaves. No barrier to its settling was searched for, so the rate is an upper limit."]}, "run_times": ["r²SCAN+rVV10 relaxation, with the learned potential PET-MAD choosing the steps, 9 runs (125 to 133 atoms): 87 to 512 s each on 16 vCPUs (AMD EPYC, Intel Xeon).", "r²SCAN+rVV10 single point, with a search for lower electronic states, 15 runs (125 to 133 atoms): 113 to 509 s each on 16 vCPUs (AMD EPYC, Intel Xeon).", "r²SCAN+rVV10 relaxation of a molecule in the DFT code, with the learned potential PET-MAD choosing the steps, 3 runs (3 to 8 atoms): 14 to 38 s each on 8 vCPUs (AMD EPYC, Intel Xeon).", "r²SCAN+rVV10 single point of a molecule in the DFT code, with a search for lower electronic states, 3 runs (3 to 8 atoms): 15 to 45 s each on 8 vCPUs (AMD EPYC, Intel Xeon).", "search for the step's paths with the learned potential PET-MAD and D3(BJ) (133 atoms): 3,790 s on 32 vCPUs (Intel Xeon).", "r²SCAN+rVV10 search for saddles and their ends in the DFT code, with the learned potential PET-MAD choosing the steps, 2 runs (133 atoms): 707 to 1,389 s each on 16 vCPUs (AMD EPYC).", "anneals by molecular dynamics, and relaxations with a learned potential, and not DFT, 2 runs (125 atoms): 55 to 61 s each on one shared H100.", "rev-vdW-DF2 single point, with a search for lower electronic states, 2 runs (125 to 130 atoms): 59 to 82 s each on 16 vCPUs (AMD EPYC).", "optB88-vdW single point, with a search for lower electronic states, 2 runs (125 to 130 atoms): 189 to 304 s each on 16 vCPUs (Intel Xeon).", "HSE06-D3(BJ) single point, with a search for lower electronic states, 2 runs (125 to 130 atoms): 546 to 647 s each on 16 vCPUs (AMD EPYC, Intel Xeon).", "ωB97M-V single point, with a search for lower electronic states, 2 runs (125 to 130 atoms): 2,374 to 3,840 s each on 16 vCPUs (AMD EPYC, Intel Xeon).", "rev-vdW-DF2 single point of a molecule in the DFT code, with a search for lower electronic states, 3 runs (3 to 8 atoms): 12 to 35 s each on 8 vCPUs (AMD EPYC).", "optB88-vdW single point of a molecule in the DFT code, with a search for lower electronic states, 3 runs (3 to 8 atoms): 11 to 33 s each on 8 vCPUs (AMD EPYC).", "HSE06-D3(BJ) single point of a molecule in the DFT code, with a search for lower electronic states, 3 runs (3 to 8 atoms): 21 to 43 s each on 8 vCPUs (AMD EPYC, Intel Xeon).", "ωB97M-V single point of a molecule in the DFT code, with a search for lower electronic states, 3 runs (3 to 8 atoms): 52 to 75 s each on 8 vCPUs (AMD EPYC).", "rev-vdW-DF2 single points on 4 structures in the DFT code, with a search for lower electronic states, 2 runs (133 atoms): 345 to 813 s each on 16 vCPUs (Intel Xeon).", "optB88-vdW single points on 4 structures in the DFT code, with a search for lower electronic states, 2 runs (133 atoms): 243 to 251 s each on 16 vCPUs (AMD EPYC).", "HSE06-D3(BJ) single points on 4 structures in the DFT code, with a search for lower electronic states, 2 runs (133 atoms): 2,136 to 3,883 s each on 16 vCPUs (AMD EPYC, Intel Xeon).", "ωB97M-V single points on 4 structures in the DFT code, with a search for lower electronic states, 2 runs (133 atoms): 7,540 to 7,869 s each on 16 vCPUs (AMD EPYC).", "r²SCAN+rVV10 force constants by finite differences in the DFT code, 8 runs (125 to 133 atoms): 118 to 3,195 s each on 16 vCPUs (AMD EPYC, Intel Xeon).", "r²SCAN+rVV10 force constants by finite differences in the DFT code, 2 runs (3 to 8 atoms): 36 to 368 s each on 8 vCPUs (AMD EPYC, Intel Xeon)."]}